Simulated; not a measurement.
{"formula": "RhPd2Pt3", "space_group": "P4/mmm", "property": "magnetic moments under pressure", "method": {"name": "r²SCAN, from cells of slightly less and more volume with the shape and atoms relaxed, at 0 K", "program": "dft", "known_error": "In our tests of r²SCAN on three strongly magnetic metals, the net moment's fall with pressure was within 12% of the measured one in two of them, but three times too small in YFe₂, and in 29 crystals whose d ln m/d ln V was 1 or more, another meta-GGA found no magnetic order in half, and typically differed by a factor of two in the rest."}, "notes": ["The values leave out spin–orbit coupling.", "The remaining notes are on the crystal's structure and ground state.", "The magnetic orders were compared without spin–orbit coupling, which is strong on Rh, and can change which is lowest.", "r²SCAN can give a metal moments that are too large, or that the real one lacks, and can choose the wrong order."], "caution": "The crystal's structure or ground state is in some doubt; see the notes after the results.", "values": {"log_moment_slope_with_log_volume": 11.2, "hydrostatic_bulk_modulus_GPa": 217}, "structure": {"cell": {"a": 2.753, "c": 11.837}, "sites": [["Rh", "1a", 0, 0, 0], ["Pd", "2g", 0, 0, 0.3316], ["Pt", "1d", 0.5, 0.5, 0.5], ["Pt", "2h", 0.5, 0.5, 0.1621]], "relaxed_in": "r²SCAN", "starting_structure": "a calculated one from the Alexandria database"}, "ground_state": {"method": "r²SCAN", "program": "dft", "energy_above_hull_meV_per_atom": 1, "magnetic_order": "ferromagnetic", "kind_of_order_is_decided_in_this_method": false}, "notes_on_the_results": {"notes": ["With 2% less and more volume (steps of 0.02 in ln V), and the shape and atoms relaxed, in the same magnetic order, the pressure changes by +4.57 and −4.11 GPa, which is a bulk modulus of 217 GPa. Each 1% of volume changes a by 0.28% and c by 0.44%.", "The integral of the spin density's size, which is 0.41 μB per atom, changes by −24.89% when squeezed and by +20.00% when stretched, so d ln m/d ln V is 11.22. The net moment changes by −0.567 and +0.455 μB per formula unit.", "The remaining notes are on the crystal's structure and ground state.", "The magnetic order is undecided, since the lowest states are too close to rank with confidence."]}, "run_times": {"this_property": ["r²SCAN relaxation in a fixed cell, 9 runs (6 atoms, 972 k-points, spin-polarised): from 14 s (2 steps) to 27 s (4 steps) on 16 vCPUs (AMD EPYC), summing to 2.7 min."]}}